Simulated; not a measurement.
{"step": "SiCl2F* → SiCl2* + F*", "face": "C54-TiSi₂(131)", "about": "Part of a network of reactions for the thermal atomic layer deposition of TiSi2 on itself. The slab was cut from the crystal at rev-vdW-DF2's lattice (a = 4.805, b = 8.267, c = 8.541 Å), and is 7.5 Å thick, with its lowest 50% of atoms held and Si and Ti outermost. In rev-vdW-DF2 its surface energy is 10% above that of the lowest face that was tried, (111), at chemical potentials midway between those of the film's equilibria with its two neighbouring solids. In rev-vdW-DF2's tests of this slab with Cl, CO and an adatom, a finer k-mesh than the energies' moved an energy of adsorption by up to 0.01 eV (0.8%), a wider cell (where the site was the same) by 0.008 eV (0.5%), and more held layers by 0.01 eV (0.7%), where the percentages are of those energies' mean size. By rev-vdW-DF2's static energies this ending would take up more Si even at the film's Si-poor limit, so a lone fragment here binds to a face that would probably be partly covered. The film is taken to be this form of the crystal, though it may grow in another, or be amorphous.", "method": "Plane-wave PAW DFT in our DFT code. rev-vdW-DF2 made the structures and vibrations, from starts that learned potentials proposed, and r²SCAN+rVV10, optB88-vdW and RPBE are single points on those structures. optB88-vdW is close kin to rev-vdW-DF2, so their agreement shows little, and RPBE has no dispersion, so it binds large fragments too weakly. A star marks what is adsorbed. Each fragment is alone in its cell on a clean face, where a film that grows is crowded and rough. Energies are electronic, with no zero-point energy unless they say so. The slab is Ti24Si48, with its lowest 36 atoms held, in a cell of 1.11 nm² by 25 Å, with a dipole correction. Its k-mesh is 2×2 shifted for structures and 3×3 shifted for energies, which are extrapolated from a Gaussian smearing of 0.2 eV. Each energy had a search for lower electronic states. rev-vdW-DF2's also tested for a magnet, and the other methods have spin only where it found one. Wavenumbers are with the slab held still, so by the reduced mass the stretch of a bond to one of its atoms is too low, by up to about half where that atom is much the lighter. Reactants and products are each at their lowest found, and apart, from runs that aren't among those timed here. Atoms count as bonded within 1.22 times the sum of their covalent radii plus 0.1 Å, and hollows of different stacking aren't told apart.", "search": "The learned potential PET-MAD began 18 scans and 40 guesses with the bonds half made, and refined the lowest, which it also tried at 24 other places. Another learned potential climbed from 32 copies of the lowest tops. DFT tried 2 of the lowest paths, and a lower one may exist. Moves between sites and conformers are taken to be faster than the step. One calculator jumped between all these structures, which is the likely cause of any warning on its trajectory's energy.", "known_errors": ["Against 15 barriers of small molecules on Ru, Rh, Ir and NiAl, derived from measurements (three are those of functionals that match molecular beams, one of them RPBE), the mean absolute error was 0.41 eV (46% of the mean size) in rev-vdW-DF2, 0.50 (55%) in r²SCAN+rVV10, 0.35 (39%) in optB88-vdW and 0.16 (18%) in RPBE. On average rev-vdW-DF2 put the 7 from the gas 0.56 eV (77%) too low, the 5 splittings on the surface 0.29 eV (31%) too low and the 3 recombinations 0.28 eV (22%) too high. In rev-vdW-DF2, 29 differences between them of over 0.2 eV (0.87 on average) were 58% off, and 86% had the right sign. So rev-vdW-DF2 missed our pass mark (0.2 eV and 25%, with differences under 50% off and 85% right in sign). RPBE met it. Trends between faces are barely tested. No measured case had a halogen, a precursor or a large ligand, or was on Mo or a silicide.", "A random 162 steps were searched again on PET-MAD alone, about three times as hard and from another seed. In rev-vdW-DF2 its top was over 0.1 eV lower (about 14% of a typical barrier) in 24, and that much higher in 11. Only 10 of the lower ones were converged saddles that lead to the products, and those were at most 0.5 eV lower.", "As a test of the program alone, VASP made r²SCAN+rVV10 single points on the same structures for 1099 steps of smaller fragments without spin. Its barriers differed from our DFT code's by a mean 0.004 eV (0.6% of their mean size), and by at most 0.03."], "outcome": "On the lowest proposed path DFT found no saddle, and its start relaxed straight to the products. The top is no stationary point: DFT relaxed it with its reacting coordinates held where PET-MAD's path was highest, and with springs on any other bond within the adsorbate that was about to part.", "top_above_the_reactants_eV": {"rev-vdW-DF2": 0.2, "r²SCAN+rVV10": 0.08, "optB88-vdW": 0.2, "RPBE": 0.12, "range": "0.12 eV, 80% of their mean size (0.12 eV without RPBE)"}, "reaction_energy_eV": {"rev-vdW-DF2": -0.79, "r²SCAN+rVV10": -0.93, "optB88-vdW": -0.77, "RPBE": -0.85, "range": "0.16 eV, 19% of their mean size (0.16 eV without RPBE)", "signs": "agree"}, "rates": {"about": "By transition-state theory, at kT/h over the highest in free energy of the top and the two sides, with no tunnelling, diffusion or count of equivalent paths. Where two fragments meet, a constant is per site, and is to be multiplied by both coverages. The adsorbate's atoms vibrate harmonically on a rigid slab, with imaginary modes and those under 50 cm⁻¹ raised to that, which understates the entropy of what is loosely bound.", "°C": [200, 300, 400], "forward": {"rev-vdW-DF2_zero_point_change_to_the_top_eV": -0.02, "rev-vdW-DF2_prefactor_over_the_top_at_300_°C_per_s": "4.7e+12", "log10_rate_constant_per_s": {"rev-vdW-DF2": [10.7, 11.1, 11.3], "r²SCAN+rVV10": [12.0, 12.1, 12.2], "optB88-vdW": [10.7, 11.0, 11.3], "RPBE": [11.5, 11.8, 11.9], "range": [1.3, 1.1, 0.9], "range_without_RPBE": [1.3, 1.1, 0.9]}}, "backward": {"rev-vdW-DF2_zero_point_change_to_the_top_eV": -0.01, "rev-vdW-DF2_prefactor_over_the_top_at_300_°C_per_s": "3.3e+12", "log10_rate_constant_per_s": {"rev-vdW-DF2": [2.1, 3.9, 5.2], "r²SCAN+rVV10": [1.8, 3.7, 5.0], "optB88-vdW": [2.2, 4.0, 5.3], "RPBE": [2.2, 4.0, 5.3], "range": [0.4, 0.3, 0.3], "range_without_RPBE": [0.4, 0.3, 0.3]}}}, "in_rev-vdW-DF2": {"apart": {"SiCl2F*": "Si to 2 Si and 2 Ti; Cl to 1 Ti (×2)", "SiCl2*": "Cl to 1 Ti (×2); Si to 3 Si and 2 Ti", "F*": "F to 1 Ti"}, "along_the_path": {"top": {"eV_against_the_top_on_the_structures_mesh": 0.0, "parting_F1–Si2_Å": 2.12, "bonded": "F to 1 Ti; Si to 3 Si and 2 Ti; Cl to 1 Ti"}, "after": {"eV_against_the_top_on_the_structures_mesh": -0.6, "parting_F1–Si2_Å": 3.1, "bonded": "F to 1 Ti; Si to 3 Si and 2 Ti; Cl to 1 Ti"}}, "at_the_top": {"bonds_to_the_slab_Å": {"F1–Ti(s)": [1.94], "Si2–Si(s)": [2.39, 2.49, 2.52], "Si2–Ti(s)": [2.78, 2.89], "Cl4–Ti(s)": [2.34]}, "own_bonds_Å": {"F1–Si2": 2.12, "Si2–Cl3": 2.09, "Si2–Cl4": 2.59}, "bader_charge_e": -0.97, "bader_charges_e": {"F1": -0.75, "Si2": 1.07, "Cl3": -0.7, "Cl4": -0.6}, "work_function_eV": {"clean": 4.38, "with_it": 5.14}, "d_band_centre_of_the_bonded_atoms_when_clean_eV": 0.95, "largest_move_of_a_slab_atom_Å": 0.19, "wavenumbers_cm-1": "163i 51i 62 101 131 148 200 213 246 294 451 504", "structure_Å": "F1 0.00 0.00 1.89; Si2 0.49 1.93 1.18; Cl3 -0.40 2.59 2.95; Cl4 2.77 2.19 2.36; Ti(s) -0.51 -0.41 0.07; Si(s) 1.65 0.71 -0.70; Si(s) -1.28 1.96 -0.57; Si(s) 0.50 3.96 -0.09; Ti(s) 3.05 2.72 0.10"}}, "notes": ["Another path has a saddle in rev-vdW-DF2, at +0.30 eV from this top.", "Past the top further bonds part, to give SiCl* + Cl* + F*, so the path doesn't end at the equation's products, and any backward rate follows only from detailed balance."], "run_times": ["a search for a fragment's poses with the learned potential PET-MAD (76 atoms): 557 s on 16 vCPUs (Intel Xeon).", "a search for a step's saddles with the learned potential PET-MAD (76 atoms): 510 s on 16 vCPUs (AMD EPYC).", "rev-vdW-DF2 search for a saddle and its ends in our DFT code, with the learned potential PET-MAD choosing the steps (76 atoms): 1,066 s on 16 vCPUs (Intel Xeon).", "rev-vdW-DF2 relaxation of a slab in our DFT code (72 atoms): 31 s on 16 vCPUs (AMD EPYC).", "rev-vdW-DF2 single point on a slab in our DFT code, with a search for lower electronic states, 3 runs (72 to 76 atoms): 14 to 344 s each on 16 vCPUs (AMD EPYC).", "r²SCAN+rVV10 single point on a slab in our DFT code, with a search for lower electronic states, 2 runs (72 to 76 atoms): 104 to 157 s each on 16 vCPUs (AMD EPYC, Intel Xeon).", "optB88-vdW single point on a slab in our DFT code, with a search for lower electronic states, 2 runs (72 to 76 atoms): 31 to 43 s each on 16 vCPUs (AMD EPYC, Intel Xeon).", "RPBE single point on a slab in our DFT code, with a search for lower electronic states, 2 runs (72 to 76 atoms): 27 to 40 s each on 16 vCPUs (AMD EPYC, Intel Xeon).", "searches for saddles and their ends with a learned potential, and not DFT (76 atoms): 17 s on one shared H100.", "rev-vdW-DF2 force constants of an adsorbate by finite differences in our DFT code (76 atoms): 182 s on 16 vCPUs (AMD EPYC)."]}